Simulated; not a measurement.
{"series": "Crystals of M(C14H23)2 (C14H23 is CC(C)c1cc(C(C)C)c(C(C)C)[cH-]1)", "what_changes": "the metal M, or the crystal's form", "about": "These values are gathered from the members' own records, and the series may have further members that aren't given here. A pair of members is compared in the methods that have both. The methods disagree on it if two put it in opposite orders, each by more than any stated margin, and it's otherwise too close to tell if one is within that margin. Signs are counted likewise. A percentage is null where the mean size is within the margin. Agreement between methods doesn't show that they're right.", "quantities": [{"quantity": "the static energy of sublimation, in kJ/mol", "methods_and_checks": ["Plane-wave PAW DFT in VASP 6.6.1, at 520 eV, without spin–orbit coupling. rev-vdW-DF2 relaxed the crystal, with its cell and in its starting symmetry unless a mode at Γ proved clearly unstable, and the free molecule. r²SCAN-D4, r²SCAN+rVV10 and, in all but the dearest crystals, PBE0-D4 are single points on those structures. The compound is taken to stay this crystal and to evaporate whole: melting, other crystal forms, the loss of a ligand and decomposition weren't calculated, so a value doesn't show that it can be sublimed. In a check against measurements, rev-vdW-DF2 met our marks for enthalpies and temperatures, but missed our mark for changes between like compounds. They're mostly halides, carbonyls, cyclopentadienyls and β-diketonates, with no amide or alkoxide. Some vibrations, single points and gases' shapes were redone after its first scores. On 69 measured crystals the enthalpy's mean error was 13% in rev-vdW-DF2, 13% in r²SCAN-D4, 19% in r²SCAN+rVV10 and 11% in PBE0-D4, with biases of +8%, +3%, +17% and +3%. Part of that is the measurements', as two of one compound differ by 13% on average, in the 39 that have several. In rev-vdW-DF2 the change between 92 like pairs was off by 14 kJ/mol (81% of its mean size), with the right sign in 40 of the 53 changes of 10 kJ/mol or more. On 29, the kelvins at which a measured pressure is reached were off by 8%, 12%, 8% and 12%, in that order of methods, and the pressures by a mean 1.0, 1.6, 1.0 and 1.7 powers of ten. For the 16 metal-organics, hypothetical packings included, log10 of the calculated pressure over the measured one averaged +1.2, +1.9, +0.1 and +2.4, and 9 M(acac)3's entropies of sublimation were 12 to 20% too high, which r²SCAN+rVV10's high enthalpies offset. Hypothetical packings were off by 24% in 25 enthalpies and 15% in 6 temperatures, in rev-vdW-DF2. The worst temperature, ZrBr4's, was off by -44%."], "members": [{"member": "Mn(C14H23)2 in P-1, COD 4078407", "rev-vdW-DF2": 150.9, "r²SCAN-D4": 127.0, "r²SCAN+rVV10": 154.2, "PBE0-D4": 117.2}, {"member": "Ni(C14H23)2 in P-1, COD 4064866", "rev-vdW-DF2": 149.2, "r²SCAN-D4": 125.4, "r²SCAN+rVV10": 151.9, "PBE0-D4": 116.4}, {"member": "Pb(C14H23)2 in P-1, COD 4300036", "note": "Free Pb(C14H23)2 has 2 modes under 15 cm⁻¹ in size. Unless it's only a group's turning, such a mode swings too far in the harmonic model, and each may overstate the pressure two to four times.", "rev-vdW-DF2": 157.0, "r²SCAN-D4": 134.4, "r²SCAN+rVV10": 158.2, "PBE0-D4": 127.6}], "agreement": {"margin": 2.0, "all methods": {"on_each_member's_sign": {"agree": 3, "disagree": 0}, "on_each_pair's_order": {"agree": 2, "disagree": 0, "too_close_to_tell": 1}}, "r²SCAN-D4 against rev-vdW-DF2": {"on_each_member's_sign": {"agree": 3, "disagree": 0}, "on_each_pair's_order": {"agree": 2, "disagree": 0, "too_close_to_tell": 1}, "mean_difference": -23.4, "mean_absolute_difference_as_percent_of_the_mean_size": 15.4, "mean_absolute_difference_in_changes_between_members_as_percent_of_their_mean_size": 16.7}, "r²SCAN+rVV10 against rev-vdW-DF2": {"on_each_member's_sign": {"agree": 3, "disagree": 0}, "on_each_pair's_order": {"agree": 2, "disagree": 0, "too_close_to_tell": 1}, "mean_difference": 2.4, "mean_absolute_difference_as_percent_of_the_mean_size": 1.6, "mean_absolute_difference_in_changes_between_members_as_percent_of_their_mean_size": 26.9}, "PBE0-D4 against rev-vdW-DF2": {"on_each_member's_sign": {"agree": 3, "disagree": 0}, "on_each_pair's_order": {"agree": 2, "disagree": 0, "too_close_to_tell": 1}, "mean_difference": -32.0, "mean_absolute_difference_as_percent_of_the_mean_size": 21.0, "mean_absolute_difference_in_changes_between_members_as_percent_of_their_mean_size": 55.1}}}, {"quantity": "the temperature at which the crystal's vapour pressure is 133 Pa, in K", "methods_and_checks": ["Plane-wave PAW DFT in VASP 6.6.1, at 520 eV, without spin–orbit coupling. rev-vdW-DF2 relaxed the crystal, with its cell and in its starting symmetry unless a mode at Γ proved clearly unstable, and the free molecule. r²SCAN-D4, r²SCAN+rVV10 and, in all but the dearest crystals, PBE0-D4 are single points on those structures. The compound is taken to stay this crystal and to evaporate whole: melting, other crystal forms, the loss of a ligand and decomposition weren't calculated, so a value doesn't show that it can be sublimed. Every method shares rev-vdW-DF2's harmonic vibrations. The crystal has no thermal expansion or disorder, which overstates the entropy of sublimation and the pressure. The gas is ideal, with one conformer and any mirror image. Above its melting point the real pressure is the liquid's, which is lower. In a check against measurements, rev-vdW-DF2 met our marks for enthalpies and temperatures, but missed our mark for changes between like compounds. They're mostly halides, carbonyls, cyclopentadienyls and β-diketonates, with no amide or alkoxide. Some vibrations, single points and gases' shapes were redone after its first scores. On 69 measured crystals the enthalpy's mean error was 13% in rev-vdW-DF2, 13% in r²SCAN-D4, 19% in r²SCAN+rVV10 and 11% in PBE0-D4, with biases of +8%, +3%, +17% and +3%. Part of that is the measurements', as two of one compound differ by 13% on average, in the 39 that have several. In rev-vdW-DF2 the change between 92 like pairs was off by 14 kJ/mol (81% of its mean size), with the right sign in 40 of the 53 changes of 10 kJ/mol or more. On 29, the kelvins at which a measured pressure is reached were off by 8%, 12%, 8% and 12%, in that order of methods, and the pressures by a mean 1.0, 1.6, 1.0 and 1.7 powers of ten. For the 16 metal-organics, hypothetical packings included, log10 of the calculated pressure over the measured one averaged +1.2, +1.9, +0.1 and +2.4, and 9 M(acac)3's entropies of sublimation were 12 to 20% too high, which r²SCAN+rVV10's high enthalpies offset. Hypothetical packings were off by 24% in 25 enthalpies and 15% in 6 temperatures, in rev-vdW-DF2. The worst temperature, ZrBr4's, was off by -44%."], "members": [{"member": "Mn(C14H23)2 in P-1, COD 4078407", "rev-vdW-DF2": 483.0, "r²SCAN-D4": 404.0, "r²SCAN+rVV10": 494.0, "PBE0-D4": 372.0}, {"member": "Ni(C14H23)2 in P-1, COD 4064866", "rev-vdW-DF2": 489.0, "r²SCAN-D4": 409.0, "r²SCAN+rVV10": 498.0, "PBE0-D4": 378.0}, {"member": "Pb(C14H23)2 in P-1, COD 4300036", "note": "Free Pb(C14H23)2 has 2 modes under 15 cm⁻¹ in size. Unless it's only a group's turning, such a mode swings too far in the harmonic model, and each may overstate the pressure two to four times.", "rev-vdW-DF2": 437.0, "r²SCAN-D4": 372.0, "r²SCAN+rVV10": 441.0, "PBE0-D4": 353.0}], "agreement": {"margin": 5.0, "all methods": {"on_each_member's_sign": {"agree": 3, "disagree": 0}, "on_each_pair's_order": {"agree": 2, "disagree": 0, "too_close_to_tell": 1}}, "r²SCAN-D4 against rev-vdW-DF2": {"on_each_member's_sign": {"agree": 3, "disagree": 0}, "on_each_pair's_order": {"agree": 2, "disagree": 0, "too_close_to_tell": 1}, "mean_difference": -74.7, "mean_absolute_difference_as_percent_of_the_mean_size": 15.9, "mean_absolute_difference_in_changes_between_members_as_percent_of_their_mean_size": 28.8}, "r²SCAN+rVV10 against rev-vdW-DF2": {"on_each_member's_sign": {"agree": 3, "disagree": 0}, "on_each_pair's_order": {"agree": 2, "disagree": 0, "too_close_to_tell": 1}, "mean_difference": 8.0, "mean_absolute_difference_as_percent_of_the_mean_size": 1.7, "mean_absolute_difference_in_changes_between_members_as_percent_of_their_mean_size": 13.5}, "PBE0-D4 against rev-vdW-DF2": {"on_each_member's_sign": {"agree": 3, "disagree": 0}, "on_each_pair's_order": {"agree": 3, "disagree": 0}, "mean_difference": -102.0, "mean_absolute_difference_as_percent_of_the_mean_size": 21.7, "mean_absolute_difference_in_changes_between_members_as_percent_of_their_mean_size": 51.9}}}]}